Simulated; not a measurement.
{"formula": "Mn2Sc2O7", "space_group": "Fd-3m", "property": "surface energy and band edges", "of": {"face": "(1 1 0)", "terminations": ["2 O, with MnSc at 0.27 Å beneath it as cut", "MnScO3, with 2 O at 1.42 Å beneath it as cut"]}, "method": {"name": "r²SCAN+U (U = 1.7 eV on Mn) on a slab", "program": "dft"}, "notes": ["The cut breaks 12.3 Sc–O (2.08 to 2.32 Å) and 9.2 Mn–O (1.88 Å) bonds per nm², for the two new faces together.", "The slab's two sides differ, so its energy and stress are their means, and any pair of numbers is in the order of the terminations.", "With a U, the d or f electrons at a face may have several states, and no other was sought.", "The slab is bare and stoichiometric. A learned potential (PET-OMat) chose its cut.", "The remaining notes are on the crystal's structure and ground state.", "In our tests on oxides, the gap in r²SCAN with a U missed measured ones by 0.5 eV on average, and was about as often too wide as too narrow.", "r²SCAN+U can choose the wrong magnetic order, or give one to a crystal that really has none."], "caution": "Some of these results are doubtful; see the notes after them.", "values": {"mean_surface_energy_J_per_m2": null, "ionisation_energy_eV": null, "electron_affinity_eV": null}, "structure": {"origin_choice": 2, "cell": {"a": 9.59}, "sites": [["Mn", "16c", 0, 0, 0], ["Sc", "16d", 0.5, 0.5, 0.5], ["O", "8b", 0.375, 0.375, 0.375], ["O", "48f", 0.3351, 0.125, 0.125]], "relaxed_in": "r²SCAN+U (U = 1.7 eV on Mn)", "starting_structure": "a calculated one from the Materials Project", "slab": {"atoms": 132, "thickness_A": 20.3, "surface_cell": {"a": 6.78, "b": 9.59, "gamma": 90.0}}}, "ground_state": {"method": "r²SCAN+U", "program": "dft", "energy_above_hull_meV_per_atom": 0, "magnetic_order": "ferromagnetic"}, "notes_on_the_results": {"notes": ["As cut, the slab has an electric field inside, from a polar cut or from charge that passes between its sides, and it wasn't relaxed. Another termination of this face needn't have one. Such a field tilts a slab's levels, and makes its energy depend on its thickness. So its figures are unreliable, and none is given as a value."], "on_the_method": {"known_error": "None applies, since it gives no value."}}, "run_times": {"this_property": ["The learned potential PET-OMat, first guess at the structure, which DFT may not use (22 atoms): 8 s on 4 vCPUs (AMD EPYC).", "The learned potential PET-OMat, screening and relaxations of candidate slabs, 5 runs: from 9 s (at most 96 atoms) to 6.1 min (at most 96 atoms, 4 faces) on 16 vCPUs, summing to 14 min.", "r²SCAN+U single point, 21 runs (spin-polarised): from 19 s (44 atoms, 30 k-points) to 9.3 min (176 atoms, 9 k-points, cell with vacuum) on 16 vCPUs (AMD EPYC), summing to 66 min.", "r²SCAN+U single point, 2 runs (22 atoms, spin-polarised): 19 s (45 k-points) and 33 s (72 k-points) on 4 vCPUs (AMD EPYC).", "r²SCAN+U single point, 3 runs (176 atoms, 32 k-points, spin-polarised, cell with vacuum): 15 to 17 min each on 32 vCPUs (AMD EPYC), summing to 47 min.", "r²SCAN+U relaxation in a fixed cell, 6 runs (spin-polarised, cell with vacuum): from 1.9 min (88 atoms, 6 k-points, 6 steps) to 14 min (110 atoms, 18 k-points, 7 steps) on 16 vCPUs (AMD EPYC), summing to 36 min.", "r²SCAN+U relaxation in a fixed cell (176 atoms, 18 k-points, spin-polarised, cell with vacuum, 8 steps): 20 min on 32 vCPUs (Intel Xeon).", "r²SCAN+U single point with band energies, 2 runs (132 atoms, spin-polarised, cell with vacuum): 5.2 min (9 k-points, bands at 14 k-points) and 9.2 min (15 k-points, bands at 17 k-points) on 16 vCPUs (AMD EPYC).", "r²SCAN+U single point with band energies (22 atoms, 3×3×3 k-mesh, bands at 1 k-point, spin-polarised): 9 s on 4 vCPUs (AMD EPYC).", "HSE06 single point with band energies (22 atoms, 3×3×3 k-mesh, bands at 1 k-point, spin-polarised): 23 s on 16 vCPUs (AMD EPYC).", "HSE06 single point, 2 runs (88 atoms, spin-polarised, cell with vacuum): 5.1 min (4 k-points) and 12 min (6 k-points) on 16 vCPUs (AMD EPYC).", "HSE06 single point (110 atoms, 9 k-points, spin-polarised, cell with vacuum): 18 min on 32 vCPUs (Intel Xeon).", "Together these used 85 vCPU-hours.", "These runs were for 6 cuts of its faces together."]}}